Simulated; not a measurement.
{"material": "amorphous Zr₆₁Nb₂₀Hf₁₉ oxide", "family": "optical oxide films and glasses", "design": {"base": "Zr", "second": "Nb", "second_percent": 20, "third": "Hf", "third_percent": 19, "fourth": null, "fourth_percent": 0}, "nominal_atomic_percent": {"Hf": 6.13, "Nb": 6.45, "O": 67.74, "Zr": 19.68}, "method": "One cell of this glass, which learned potentials quenched from the melt and DFT then relaxed. One cell's values scatter about the glass's. Springs kept the hot anions from pairing. So fast a quench leaves more disorder than a real glass has, and the composition may really crystallise or unmix. VASP then calculated the cells in r²SCAN+rVV10 at one k-point, without spin. A cell counts as relaxed if no force is over 0.15 eV/Å. A learned potential proposes how the ions follow a strain or a field, and directions in which it slides are pinned. That can leave one cell's modulus a fifth too high. The moduli are Voigt's averages, an upper bound. Neighbours are counted within 1.32 times the cation's usual distance to its three nearest anions, and their means are over the cations. The mean bond length averages each kind of bond's median. The formation energy is from the elements' crystals and molecules, whose runs had their own cutoff and k-meshes, with no correction. The electrons' responses are plain r²SCAN's. The spectrum is of independent electrons on a finer mesh, with the empty bands raised by HSE06's shift. Tauc's line is fitted where α is 30,000 to 200,000 per cm, and no gap is given where it ends well below the cells' lowest transitions. The index is at 633 nm, from ε∞ in a finite field, with that spectrum's dispersion.", "check_against_measurements": {"summary": "Against measurements on dense films and bulk glasses of oxides and oxynitrides, this method's mean error, and its root-mean-square error in a change, were: density 1% low and 5% (45 cases); Young's modulus 18% low and 21% (29 cases); index 1% high and 3% (34 cases); dielectric constant κ 3% low and 37% (76 cases); Tauc gap 13% low and 23% (31 cases, and 1 with no value). Over amorphous materials of all sorts, they were 1% high and 2% for 50 bond lengths, and 1% high and 13% for 53 coordination numbers. No formation energy or thermal conductivity was compared.", "properties": {"density": {"bar": "met", "least_change_taken_as_resolved": "12%"}, "Young's modulus": {"bar": "missed, with an error in a change of 21% (23% among films), against a bar of 11% and 64% for predicting no change", "least_change_taken_as_resolved": "26%"}, "refractive index": {"bar": "missed, with an error in a change of 4.1% among films, against a bar of 3.5% and 19% for predicting no change", "least_change_taken_as_resolved": "7%"}, "dielectric constant κ": {"bar": "missed, with an error in a change of 37% (45% among films), against a bar of 15% and 90% for predicting no change", "least_change_taken_as_resolved": "57%"}, "Tauc gap": {"bar": "missed, with an error in a change of 23%, against a bar of 9% and 39% for predicting no change", "least_change_taken_as_resolved": "26%"}, "mean bond length": {"bar": "missed, with an error in a change of 2.7% among films, against a bar of 2% and 22% for predicting no change", "least_change_taken_as_resolved": "4%"}, "mean coordination number": {"bar": "missed, with an error in a change of 13% (15% among films), against a bar of 10% and 69% for predicting no change", "least_change_taken_as_resolved": "17%"}}}, "known_limit": "In the comparison with measurements, five of nine films with much La or Zr had a calculated κ of 1.6 to 1.8 times the measured one, though two of LaLuO₃ had a third too little. So a rise in κ that comes from adding either may not be real.", "atoms_in_the_cell": {"Hf": 6, "Nb": 6, "O": 67, "Zr": 20}, "density_g_per_cm3": 6.275, "youngs_modulus_gpa": 135.242, "mean_coordination": 6.594, "mean_bond_length_angstrom": 2.118, "formation_energy_ev_per_atom": -3.508, "static_dielectric_constant": 23.687, "refractive_index": 2.226, "tauc_gap_ev": 4.381, "bulk_modulus_gpa": 126.126, "shear_modulus_gpa": 51.178, "electronic_dielectric_constant": 4.764, "hse06_gap_between_levels_at_gamma_ev": 4.306, "failures": [], "structure_from_the_learned_potential": {"cubic_cell_side_angstrom": 10.635, "positions_angstrom": {"Hf": [[7.291, 10.017, 9.238], [10.086, 4.116, 9.08], [4.19, 4.58, 9.805], [5.722, 5.038, 5.085], [6.144, 1.31, 0.894], [8.68, 5.806, 7.063]], "Nb": [[4.299, 9.585, 1.983], [4.223, 2.019, 5.199], [1.184, 9.1, 1.096], [6.556, 4.017, 2.293], [9.824, 3.851, 1.614], [1.608, 4.142, 4.423]], "O": [[6.302, 0.154, 7.518], [5.5, 10.111, 10.292], [1.549, 7.702, 8.196], [3.109, 4.171, 0.915], [8.96, 0.534, 8.764], [10.339, 0.769, 4.665], [4.078, 6.331, 8.253], [2.632, 5.515, 3.257], [3.973, 8.799, 3.613], [6.395, 1.595, 9.492], [9.221, 7.677, 7.406], [1.135, 1.707, 0.323], [7.951, 0.259, 0.539], [10.353, 5.72, 2.397], [0.334, 4.689, 0.161], [0.43, 9.871, 10.001], [5.675, 3.428, 0.76], [6.304, 8.004, 8.843], [3.151, 7.979, 6.254], [6.122, 10.171, 2.192], [1.22, 8.979, 4.975], [3.61, 2.356, 9.697], [8.202, 1.782, 6.013], [8.561, 4.016, 3.315], [6.707, 6.025, 6.581], [7.994, 0.161, 3.787], [0.007, 3.44, 4.836], [2.134, 10.408, 2.425], [2.977, 6.405, 10.545], [4.954, 8.028, 1.246], [4.218, 1.802, 7.163], [7.784, 7.64, 1.69], [4.218, 1.027, 1.485], [2.975, 9.267, 0.325], [7.998, 5.09, 1.212], [1.33, 1.069, 6.454], [8.433, 3.843, 7.777], [2.685, 2.229, 3.802], [0.198, 2.396, 8.302], [2.409, 4.363, 8.589], [6.68, 5.737, 3.472], [9.206, 6.372, 5.194], [10.175, 10.045, 1.662], [9.16, 8.366, 3.676], [4.238, 6.181, 5.385], [7.124, 2.219, 2.46], [6.124, 8.641, 5.554], [9.158, 2.948, 10.571], [8.819, 5.925, 9.265], [1.729, 7.724, 2.401], [9.793, 2.004, 2.15], [0.503, 7.488, 0.249], [1.105, 3.665, 2.404], [5.778, 3.23, 5.945], [8.515, 8.577, 9.976], [0.176, 9.605, 7.347], [8.69, 9.875, 6.17], [5.633, 4.005, 8.539], [0.118, 5.338, 7.611], [3.32, 0.201, 5.421], [4.079, 9.154, 8.194], [5.573, 1.068, 4.506], [2.688, 3.577, 5.954], [2.476, 0.405, 8.569], [5.118, 3.722, 3.562], [5.587, 6.024, 10.439], [1.443, 5.949, 5.384]], "Zr": [[4.471, 0.555, 8.855], [8.199, 9.57, 2.213], [9.951, 0.932, 0.055], [7.438, 6.752, 10.457], [2.255, 2.407, 7.921], [6.865, 10.427, 5.525], [4.309, 7.804, 9.967], [9.958, 0.869, 6.924], [6.744, 2.7, 7.74], [2.222, 9.629, 7.09], [5.147, 7.621, 6.953], [1.709, 5.772, 1.371], [9.897, 8.413, 5.584], [2.618, 2.331, 1.374], [2.707, 7.345, 4.284], [10.364, 8.201, 9.066], [8.654, 6.388, 3.156], [2.156, 6.012, 7.343], [8.86, 2.024, 4.028], [1.619, 0.362, 4.292]]}}, "structure_relaxed_by_dft": {"cubic_cell_side_angstrom": 10.619, "positions_angstrom": {"Hf": [[7.275, 10.008, 9.213], [10.071, 4.114, 9.063], [4.191, 4.586, 9.784], [5.709, 5.032, 5.088], [6.142, 1.306, 0.892], [8.671, 5.791, 7.039]], "Nb": [[4.304, 9.562, 1.988], [4.22, 2.033, 5.176], [1.189, 9.113, 1.1], [6.538, 4.008, 2.294], [9.811, 3.845, 1.612], [1.586, 4.153, 4.406]], "O": [[6.287, 0.166, 7.503], [5.491, 10.087, 10.275], [1.56, 7.696, 8.179], [3.108, 4.192, 0.908], [8.93, 0.556, 8.748], [10.299, 0.725, 4.687], [4.087, 6.313, 8.242], [2.628, 5.504, 3.244], [3.989, 8.788, 3.629], [6.387, 1.58, 9.487], [9.229, 7.65, 7.392], [1.118, 1.723, 0.341], [7.942, 0.262, 0.535], [10.342, 5.711, 2.41], [0.33, 4.687, 0.161], [0.441, 9.868, 9.988], [5.651, 3.415, 0.766], [6.304, 7.993, 8.821], [3.159, 7.95, 6.246], [6.125, 10.144, 2.188], [1.234, 8.973, 4.971], [3.587, 2.337, 9.712], [8.17, 1.775, 6.013], [8.541, 4.018, 3.311], [6.694, 6.014, 6.578], [7.981, 0.163, 3.784], [10.617, 3.395, 4.816], [2.138, 10.397, 2.418], [2.953, 6.416, 10.504], [4.953, 8.0, 1.248], [4.203, 1.802, 7.157], [7.774, 7.625, 1.68], [4.227, 1.016, 1.497], [2.982, 9.271, 0.317], [7.987, 5.076, 1.213], [1.33, 1.104, 6.423], [8.433, 3.831, 7.751], [2.68, 2.226, 3.777], [0.193, 2.378, 8.314], [2.42, 4.351, 8.568], [6.653, 5.724, 3.464], [9.185, 6.357, 5.179], [10.165, 10.043, 1.669], [9.134, 8.358, 3.677], [4.203, 6.141, 5.382], [7.12, 2.219, 2.461], [6.123, 8.607, 5.532], [9.137, 2.958, 10.561], [8.803, 5.898, 9.245], [1.741, 7.729, 2.388], [9.776, 2.001, 2.162], [0.495, 7.484, 0.256], [1.102, 3.663, 2.387], [5.762, 3.224, 5.955], [8.512, 8.569, 9.954], [0.177, 9.607, 7.339], [8.658, 9.843, 6.195], [5.632, 3.975, 8.54], [0.132, 5.331, 7.595], [3.309, 0.207, 5.408], [4.076, 9.144, 8.175], [5.561, 1.065, 4.497], [2.685, 3.591, 5.923], [2.453, 0.4, 8.55], [5.1, 3.69, 3.584], [5.576, 6.015, 10.425], [1.413, 5.95, 5.359]], "Zr": [[4.447, 0.55, 8.843], [8.192, 9.551, 2.21], [9.933, 0.939, 0.046], [7.429, 6.742, 10.437], [2.247, 2.398, 7.905], [6.854, 10.399, 5.512], [4.291, 7.801, 9.954], [9.94, 0.873, 6.92], [6.748, 2.67, 7.731], [2.227, 9.604, 7.068], [5.159, 7.599, 6.958], [1.698, 5.779, 1.356], [9.888, 8.407, 5.574], [2.644, 2.337, 1.345], [2.708, 7.336, 4.271], [10.365, 8.19, 9.056], [8.626, 6.375, 3.152], [2.164, 5.998, 7.317], [8.848, 2.019, 4.032], [1.606, 0.387, 4.292]]}}, "run_times": ["melt and quench on the learned potential PET-MAD-S 1.6 (with VASP's single points, to correct its pressure), 6 runs (96 to 103 atoms): 9,062 to 9,975 s each on 4 vCPUs (AMD EPYC).", "r²SCAN+rVV10 relaxation in VASP, 6 runs (96 to 103 atoms): 265 to 655 s each on 16 vCPUs (AMD EPYC, Intel Xeon).", "r²SCAN response to a field in VASP, 4 runs (96 to 99 atoms): 1,309 to 3,157 s each on 16 vCPUs (AMD EPYC, Intel Xeon).", "r²SCAN+rVV10 force constants in VASP, 4 runs (96 to 99 atoms): 535 to 804 s each on 16 vCPUs (AMD EPYC, Intel Xeon).", "r²SCAN+rVV10 elastic constants in VASP, 5 runs (96 to 103 atoms): 734 to 1,347 s each on 16 vCPUs (AMD EPYC, Intel Xeon).", "HSE06 levels in VASP, 4 runs (96 to 99 atoms): 170 to 350 s each on 16 vCPUs (Intel Xeon).", "r²SCAN optical spectrum in VASP, 4 runs (96 to 99 atoms): 591 to 814 s each on 16 vCPUs (Intel Xeon).", "r²SCAN+rVV10 elastic constants in VASP, with no result: 1,836 s on 16 vCPUs (AMD EPYC)."]}